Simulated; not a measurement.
{"formula": "TlTi2Br6", "space_group": "C2/m", "property": "Bader charges", "method": {"name": "r²SCAN+U+rVV10 (U = 1.4 eV on Ti), with Bader's analysis of the density", "program": "our DFT code", "known_error": "In our tests on over 100 crystals, our DFT code's and VASP's mean charges of an element differed by 0.01 e in the median, and by about 0.3 e at most, in perchlorates, where our DFT code's match a calculation with all the electrons."}, "notes": ["A Bader charge is not an oxidation state: in a salt it's usually smaller, and in an alloy it also counts how the atoms share the space.", "Our own script averages the atoms' charges, and gives any maximum of the density on a bond between two like atoms of a non-metal or metalloid to those atoms.", "The values leave out spin–orbit coupling.", "The remaining notes are on the crystal's structure and ground state.", "In our tests on five chlorides and bromides, the gap in r²SCAN with a U was up to 1.5 eV too narrow.", "r²SCAN+U+rVV10 can choose the wrong magnetic order, or give one to a crystal that really has none.", "With a U, an order of the d orbitals can distort a crystal far more than it really does."], "caution": "The crystal's structure or ground state is in some doubt; see the notes after the results.", "values": {"mean_charges_e": {"Tl": 0.73, "Ti": 1.66, "Br": -0.68}, "mean_basin_volumes_Å3": {"Tl": 33.3, "Ti": 11.3, "Br": 36.9}}, "structure": {"cell": {"a": 6.79, "b": 11.472, "c": 7.412, "beta": 90.59}, "sites": [["Tl", "2a", 0, 0, 0], ["Ti", "4h", 0, 0.3416, 0.5], ["Br", "4i", 0.3735, 0, 0.7236], ["Br", "8j", 0.1724, 0.1767, 0.3029]], "relaxed_in": "r²SCAN+U+rVV10 (U = 1.4 eV on Ti)", "starting_structure": "a calculated one from the Alexandria database"}, "ground_state": {"method": "r²SCAN+U+rVV10", "program": "our DFT code", "energy_above_hull_meV_per_atom": 32, "magnetic_order": "ferromagnetic", "kind_of_order_is_decided_in_this_method": false}, "notes_on_the_results": {"notes": ["The basins leave out 4% of the cell, where the density is under 0.001 electrons per bohr³.", "The remaining notes are on the crystal's structure and ground state.", "The crystal's relaxation began in space group P-31m with 9 atoms in the primitive cell, and didn't keep that symmetry.", "The magnetic order is undecided, since the lowest states are too close to rank with confidence."]}, "run_times": {"this_property": ["Our DFT code, r²SCAN+U+rVV10 single point with Bader charges (9 atoms, 196 k-points, spin-polarised): 37 s on 16 vCPUs (Intel Xeon)."]}}